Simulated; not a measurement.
{"step": "(Cp)* → cyclo[CCHCHCHCH]* + H*", "abbreviations": {"Cp": "cyclopentadienyl, C5H5"}, "face": "Ni(111)", "about": "Part of a network of reactions for the thermal atomic layer deposition of Ni on itself. The slab was cut from the crystal at rev-vdW-DF2's lattice (a = 3.497 Å), and is 6.1 Å thick, with its lowest 50% of atoms held. It's a magnet in rev-vdW-DF2, with up to 0.7 μB on an atom, and the learned potentials that proposed its structures take no spin. In rev-vdW-DF2's tests of this slab with Cl, CO and an adatom, a finer k-mesh than the energies' moved an energy of adsorption by up to 0.01 eV (0.8%), a wider cell (where the site was the same) by 0.007 eV (0.4%), and more held layers by 0.01 eV (0.6%), where the percentages are of those energies' mean size. r²SCAN+rVV10 makes the clean slab a stronger magnet than rev-vdW-DF2 does (0.81 μB an atom against 0.65), and can stand apart on it: counted from CH₄ and H₂, it puts a C atom 0.48 eV higher, against at most 0.13 on the pure metals without spin.", "method": "Plane-wave PAW DFT in our DFT code. rev-vdW-DF2 made the structures and vibrations, from starts that learned potentials proposed, and r²SCAN+rVV10, optB88-vdW and RPBE are single points on those structures. optB88-vdW is close kin to rev-vdW-DF2, so their agreement shows little, and RPBE has no dispersion, so it binds large fragments too weakly. A star marks what is adsorbed. Each fragment is alone in its cell on a clean face, where a film that grows is crowded and rough. Energies are electronic, with no zero-point energy unless they say so. The slab is Ni64, with its lowest 32 atoms held, in a cell of 0.85 nm² by 22.5 Å, with a dipole correction. Its k-mesh is 2×2 shifted for structures and 3×3 shifted for energies, which are extrapolated from a Gaussian smearing of 0.2 eV. Each energy had a search for lower electronic states. rev-vdW-DF2's also tested for a magnet, and the other methods have spin only where it found one. Wavenumbers are with the slab held still, so by the reduced mass the stretch of a bond to one of its atoms is too low, by up to about half where that atom is much the lighter. Reactants and products are each at their lowest found, and apart, from runs that aren't among those timed here. Atoms count as bonded within 1.22 times the sum of their covalent radii plus 0.1 Å, and hollows of different stacking aren't told apart.", "search": "The learned potential PET-MAD began 18 scans and 40 guesses with the bonds half made, and refined the lowest, which it also tried at 24 other places. Another learned potential climbed from 32 copies of the lowest tops. DFT tried 2 of the lowest paths, and a lower one may exist. Moves between sites and conformers are taken to be faster than the step. One calculator jumped between all these structures, which is the likely cause of any warning on its trajectory's energy.", "known_errors": ["Against 15 barriers of small molecules on Ru, Rh, Ir and NiAl, derived from measurements (three are those of functionals that match molecular beams, one of them RPBE), the mean absolute error was 0.41 eV (46% of the mean size) in rev-vdW-DF2, 0.50 (55%) in r²SCAN+rVV10, 0.35 (39%) in optB88-vdW and 0.16 (18%) in RPBE. On average rev-vdW-DF2 put the 7 from the gas 0.56 eV (77%) too low, the 5 splittings on the surface 0.29 eV (31%) too low and the 3 recombinations 0.28 eV (22%) too high. In rev-vdW-DF2, 29 differences between them of over 0.2 eV (0.87 on average) were 58% off, and 86% had the right sign. So rev-vdW-DF2 missed our pass mark (0.2 eV and 25%, with differences under 50% off and 85% right in sign). RPBE met it. Trends between faces are barely tested. No measured case had a halogen, a precursor or a large ligand, or was on Mo or a silicide.", "A random 162 steps were searched again on PET-MAD alone, about three times as hard and from another seed. In rev-vdW-DF2 its top was over 0.1 eV lower (about 14% of a typical barrier) in 24, and that much higher in 11. Only 10 of the lower ones were converged saddles that lead to the products, and those were at most 0.5 eV lower.", "As a test of the program alone, VASP made r²SCAN+rVV10 single points on the same structures for 1099 steps of smaller fragments without spin. Its barriers differed from our DFT code's by a mean 0.004 eV (0.6% of their mean size), and by at most 0.03."], "outcome": "The top is a saddle that was converged on DFT's forces, with a negative curvature along its mode. DFT relaxations from its two sides gave the structures before and after it. Those could stop at 0.05 eV/Å, so either may be a shelf and no true minimum.", "top_above_the_reactants_eV": {"rev-vdW-DF2": 1.19, "r²SCAN+rVV10": 1.25, "optB88-vdW": 1.24, "RPBE": 1.28, "range": "0.09 eV, 7% of their mean size (0.06 eV without RPBE)"}, "reaction_energy_eV": {"rev-vdW-DF2": 0.67, "r²SCAN+rVV10": 0.68, "optB88-vdW": 0.72, "RPBE": 0.74, "range": "0.07 eV, 10% of their mean size (0.05 eV without RPBE)", "signs": "agree"}, "rates": {"about": "By transition-state theory, at kT/h over the highest in free energy of the top and the two sides, with no tunnelling, diffusion or count of equivalent paths. Where two fragments meet, a constant is per site, and is to be multiplied by both coverages. The adsorbate's atoms vibrate harmonically on a rigid slab, with imaginary modes and those under 50 cm⁻¹ raised to that, which understates the entropy of what is loosely bound.", "°C": [200, 300, 400], "forward": {"rev-vdW-DF2_zero_point_change_to_the_top_eV": -0.18, "rev-vdW-DF2_prefactor_over_the_top_at_300_°C_per_s": "1.1e+13", "log10_rate_constant_per_s": {"rev-vdW-DF2": [2.2, 4.1, 5.6], "r²SCAN+rVV10": [1.6, 3.7, 5.1], "optB88-vdW": [1.6, 3.7, 5.2], "RPBE": [1.2, 3.4, 4.9], "range": [1.0, 0.7, 0.7], "range_without_RPBE": [0.6, 0.4, 0.5]}}, "backward": {"rev-vdW-DF2_zero_point_change_to_the_top_eV": -0.05, "rev-vdW-DF2_prefactor_over_the_top_at_300_°C_per_s": "2.3e+13", "log10_rate_constant_per_s": {"rev-vdW-DF2": [8.2, 9.2, 9.9], "r²SCAN+rVV10": [7.7, 8.8, 9.5], "optB88-vdW": [8.1, 9.1, 9.8], "RPBE": [7.9, 9.0, 9.7], "range": [0.5, 0.4, 0.4], "range_without_RPBE": [0.5, 0.4, 0.4]}}}, "in_rev-vdW-DF2": {"apart": {"(Cp)*": "C to 1 Ni (×5)", "cyclo[CCHCHCHCH]*": "C to 3 Ni; C to 1 Ni (×4)", "H*": "H to 3 Ni"}, "along_the_path": {"before": {"eV_against_the_top_on_the_structures_mesh": -1.18, "parting_C3–H4_Å": 1.09, "bonded": "C to 1 Ni (×4); C to 2 Ni"}, "top": {"eV_against_the_top_on_the_structures_mesh": 0.0, "parting_C3–H4_Å": 1.89, "bonded": "C to 1 Ni (×4); C to 3 Ni; H to 1 Ni"}, "after": {"eV_against_the_top_on_the_structures_mesh": -0.54, "parting_C3–H4_Å": 3.0, "bonded": "C to 1 Ni (×4); C to 3 Ni; H to 3 Ni"}}, "at_the_top": {"bonds_to_the_slab_Å": {"C1–Ni(s)": [1.96], "C3–Ni(s)": [1.9, 2.2, 2.2], "H4–Ni(s)": [1.48], "C5–Ni(s)": [1.95], "C7–Ni(s)": [2.17], "C9–Ni(s)": [2.16]}, "own_bonds_Å": {"C1–C3": 1.47, "C3–C5": 1.47, "C5–C7": 1.47, "C1–C9": 1.47, "C7–C9": 1.43}, "bader_charge_e": -0.47, "bader_charges_e": {"C1": -0.12, "C3": -0.23, "C5": -0.12, "C7": -0.11, "C9": -0.11}, "work_function_eV": {"clean": 5.33, "with_it": 4.43}, "d_band_centre_of_the_bonded_atoms_when_clean_eV": -1.46, "moment_of_the_cell_μB": {"clean": 41.45, "with_it": 39.88}, "largest_move_of_a_slab_atom_Å": 0.27, "wavenumbers_cm-1": "722i 76 137 162 176 236 341 380 579 591 690 729 750 754 777 843 938 946 996 1026 1088 1209 1219 1292 1340 1874 3064 3064 3095 3107", "structure_Å": "C1 0.00 0.00 1.91; H2 0.93 -0.40 2.33; C3 -1.17 -0.82 1.57; H4 -1.20 -2.70 1.66; C5 -2.36 -0.02 1.91; H6 -3.28 -0.44 2.33; C7 -1.91 1.35 2.18; H8 -2.53 2.11 2.65; C9 -0.48 1.36 2.18; H10 0.13 2.13 2.66; Ni(s) 0.11 -0.05 -0.04; Ni(s) -1.17 -2.20 0.27; Ni(s) -2.47 -0.05 -0.04; Ni(s) -1.18 2.08 0.27"}}, "run_times": ["a search for a fragment's poses with the learned potential PET-MAD (74 atoms): 785 s on 16 vCPUs (Intel Xeon).", "a search for a step's saddles with the learned potential PET-MAD (74 atoms): 966 s on 16 vCPUs (AMD EPYC).", "rev-vdW-DF2 search for a saddle and its ends in our DFT code, with the learned potential PET-MAD choosing the steps (74 atoms): 1,482 s on 16 vCPUs (Intel Xeon).", "rev-vdW-DF2 relaxation of a slab in our DFT code (64 atoms): 78 s on 16 vCPUs (AMD EPYC).", "rev-vdW-DF2 single point on a slab in our DFT code, with a search for lower electronic states, 3 runs (64 to 74 atoms): 145 to 208 s each on 16 vCPUs (AMD EPYC, Intel Xeon).", "r²SCAN+rVV10 single point on a slab in our DFT code, with a search for lower electronic states, 2 runs (64 to 74 atoms): 550 to 892 s each on 16 vCPUs (Intel Xeon).", "optB88-vdW single point on a slab in our DFT code, with a search for lower electronic states, 2 runs (64 to 74 atoms): 158 to 303 s each on 16 vCPUs (AMD EPYC, Intel Xeon).", "RPBE single point on a slab in our DFT code, with a search for lower electronic states, 2 runs (64 to 74 atoms): 162 to 316 s each on 16 vCPUs (AMD EPYC, Intel Xeon).", "searches for saddles and their ends with a learned potential, and not DFT (74 atoms): 19 s on one shared H100.", "rev-vdW-DF2 force constants of an adsorbate by finite differences in our DFT code, 2 runs (74 atoms): 546 to 715 s each on 16 vCPUs (AMD EPYC, Intel Xeon)."]}